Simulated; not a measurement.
{"formula": "Ti2ON2", "space_group": "P1", "property": "spin–orbit splittings at the band edges", "method": {"name": "r²SCAN with spin–orbit coupling", "program": "dft", "known_error": "In our tests on 11 semiconductors with no atom heavier than tellurium, r²SCAN's split-off energies were typically 5% under the measured ones (in Carrier and Wei, arXiv:cond-mat/0403409), while its gaps are usually too narrow, and its spin splittings have had only one test against measurement (Sakano et al., arXiv:1205.3005)."}, "notes": ["The bands, and so the gap, were made self-consistent with spin–orbit coupling, with no atom moved.", "The remaining notes are on the crystal's structure and ground state.", "The gap in r²SCAN is typically 20 to 30% too narrow, by our tests."], "values": {"r²SCAN_gap_without_the_coupling_eV": 1.34, "r²SCAN_gap_with_the_coupling_eV": 1.34, "valence_top_at": "Γ", "conduction_bottom_at": "Γ", "valence_spin_splitting_meV": 0, "valence_spin_splitting_coefficient_α_eV_Å": "under 0.05", "conduction_spin_splitting_meV": 0, "conduction_spin_splitting_coefficient_α_eV_Å": "under 0.05"}, "structure": {"cell": {"a": 8.136, "b": 8.163, "c": 8.177, "alpha": 109.53, "beta": 109.42, "gamma": 109.27}, "sites": [["Ti", "1a", 0, 0, 0], ["Ti", "1a", 0.007, 0.4925, 0.5024], ["Ti", "1a", 0.0463, 0.6968, 0.242], ["Ti", "1a", 0.2189, 0.1702, 0.4542], ["Ti", "1a", 0.2597, 0.466, 0.221], ["Ti", "1a", 0.2698, 0.9573, 0.7089], ["Ti", "1a", 0.3009, 0.7449, 0.9567], ["Ti", "1a", 0.4666, 0.2081, 0.17], ["Ti", "1a", 0.4909, 0.9091, 0.4094], ["Ti", "1a", 0.5158, 0.423, 0.9139], ["Ti", "1a", 0.546, 0.708, 0.7505], ["Ti", "1a", 0.7171, 0.6672, 0.4666], ["Ti", "1a", 0.7436, 0.9575, 0.1993], ["Ti", "1a", 0.7565, 0.4658, 0.7055], ["Ti", "1a", 0.7944, 0.2534, 0.963], ["Ti", "1a", 0.9708, 0.2167, 0.6641], ["O", "1a", 0.0277, 0.2174, 0.9294], ["O", "1a", 0.2052, 0.9497, 0.9302], ["O", "1a", 0.21, 0.1893, 0.7183], ["O", "1a", 0.4886, 0.4653, 0.1659], ["O", "1a", 0.7127, 0.1809, 0.669], ["O", "1a", 0.7646, 0.9161, 0.4425], ["O", "1a", 0.9794, 0.735, 0.4732], ["O", "1a", 0.9811, 0.906, 0.1947], ["N", "1a", 0.0197, 0.4465, 0.2456], ["N", "1a", 0.0319, 0.4908, 0.7577], ["N", "1a", 0.2434, 0.6803, 0.1578], ["N", "1a", 0.2626, 0.2266, 0.2521], ["N", "1a", 0.2941, 0.7255, 0.6981], ["N", "1a", 0.3057, 0.9678, 0.4843], ["N", "1a", 0.481, 0.6894, 0.4786], ["N", "1a", 0.48, 0.415, 0.6592], ["N", "1a", 0.5209, 0.6822, 0.9855], ["N", "1a", 0.5281, 0.1813, 0.9391], ["N", "1a", 0.5294, 0.0067, 0.2157], ["N", "1a", 0.7147, 0.4118, 0.433], ["N", "1a", 0.7501, 0.9978, 0.9768], ["N", "1a", 0.7953, 0.5084, 0.9831], ["N", "1a", 0.8106, 0.7343, 0.7482], ["N", "1a", 0.9922, 0.2293, 0.4345]], "relaxed_in": "r²SCAN", "starting_structure": "a calculated one from the Materials Project"}, "ground_state": {"method": "r²SCAN", "program": "dft", "energy_above_hull_meV_per_atom": 59, "magnetic_order": "none"}, "notes_on_the_results": {"notes": ["Without the coupling, the valence edge at Γ has three levels within 254 meV. With it, the second pair of levels there lies 87 meV lower than the first, and the third 254 meV lower. The closest fit to one threefold level has a split-off energy of 15 meV. That doesn't count as a value, since unrelated levels can fit so small an energy by chance.", "Without the coupling, the conduction edge isn't a threefold level that lies clear of the other bands, so it gets no split-off energy.", "Spins at the valence edge: the band's two branches lie within 1 meV of each other. Near Γ they have no splitting that is linear in k, or one with a coefficient under 0.05 eV Å. The fit gives about 0.028, which is too small to be resolved here.", "Spins at the conduction edge: the band's two branches lie within 1 meV of each other. Near Γ they have no splitting that is linear in k, or one with a coefficient under 0.05 eV Å."]}, "run_times": {"this_property": ["r²SCAN+SOC single point with band energies (40 atoms, 3×3×3 k-mesh, with a search for the band edges over many further k-points): 3.6 min on 16 vCPUs (AMD EPYC)."]}}